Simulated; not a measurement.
{"step": "COH* → CO* + H*", "face": "Mo(110)", "about": "Part of a network of reactions for the thermal atomic layer deposition of Mo on itself. The slab was cut from the crystal at rev-vdW-DF2's lattice (a = 3.149 Å), and is 6.7 Å thick, with its lowest 50% of atoms held. In rev-vdW-DF2's tests of this slab with Cl, CO and an adatom, a finer k-mesh than the energies' moved an energy of adsorption by up to 0.03 eV (1.5%), a wider cell (where the site was the same) by 0.02 eV (0.8%), and more held layers by 0.02 eV (0.9%), where the percentages are of those energies' mean size. ", "method": "Plane-wave PAW DFT in our DFT code. rev-vdW-DF2 made the structures and vibrations, from starts that learned potentials proposed, and r²SCAN+rVV10, optB88-vdW and RPBE are single points on those structures. optB88-vdW is close kin to rev-vdW-DF2, so their agreement shows little, and RPBE has no dispersion, so it binds large fragments too weakly. A star marks what is adsorbed. Each fragment is alone in its cell on a clean face, where a film that grows is crowded and rough. Energies are electronic, with no zero-point energy unless they say so. The slab is Mo64, with its lowest 32 atoms held, in a cell of 1.12 nm² by 22.5 Å, with a dipole correction. Its k-mesh is 2×2 shifted for structures and 3×3 for energies, which are extrapolated from a Gaussian smearing of 0.2 eV. Each energy had a search for lower electronic states. rev-vdW-DF2's also tested for a magnet, and the other methods have spin only where it found one. Wavenumbers are with the slab held still, so by the reduced mass the stretch of a bond to one of its atoms is too low, by up to about half where that atom is much the lighter. Reactants and products are each at their lowest found, and apart, from runs that aren't among those timed here. Atoms count as bonded within 1.22 times the sum of their covalent radii plus 0.1 Å, and hollows of different stacking aren't told apart.", "search": "The learned potential PET-MAD began 18 scans and 40 guesses with the bonds half made, and refined the lowest, which it also tried at 24 other places. Another learned potential climbed from 32 copies of the lowest tops. DFT tried 1 of the lowest paths, and a lower one may exist. Moves between sites and conformers are taken to be faster than the step. One calculator jumped between all these structures, which is the likely cause of any warning on its trajectory's energy.", "known_errors": ["Against 15 barriers of small molecules on Ru, Rh, Ir and NiAl, derived from measurements (three are those of functionals that match molecular beams, one of them RPBE), the mean absolute error was 0.41 eV (46% of the mean size) in rev-vdW-DF2, 0.50 (55%) in r²SCAN+rVV10, 0.35 (39%) in optB88-vdW and 0.16 (18%) in RPBE. On average rev-vdW-DF2 put the 7 from the gas 0.56 eV (77%) too low, the 5 splittings on the surface 0.29 eV (31%) too low and the 3 recombinations 0.28 eV (22%) too high. In rev-vdW-DF2, 29 differences between them of over 0.2 eV (0.87 on average) were 58% off, and 86% had the right sign. So rev-vdW-DF2 missed our pass mark (0.2 eV and 25%, with differences under 50% off and 85% right in sign). RPBE met it. Trends between faces are barely tested. No measured case had a halogen, a precursor or a large ligand, or was on Mo or a silicide.", "A random 162 steps were searched again on PET-MAD alone, about three times as hard and from another seed. In rev-vdW-DF2 its top was over 0.1 eV lower (about 14% of a typical barrier) in 24, and that much higher in 11. Only 10 of the lower ones were converged saddles that lead to the products, and those were at most 0.5 eV lower.", "As a test of the program alone, VASP made r²SCAN+rVV10 single points on the same structures for 1099 steps of smaller fragments without spin. Its barriers differed from our DFT code's by a mean 0.004 eV (0.6% of their mean size), and by at most 0.03."], "outcome": "The top is a saddle that was converged on DFT's forces, with a negative curvature along its mode. DFT relaxations from its two sides gave the structures before and after it. Those could stop at 0.05 eV/Å, so either may be a shelf and no true minimum.", "top_above_the_reactants_eV": {"rev-vdW-DF2": 0.88, "r²SCAN+rVV10": 0.94, "optB88-vdW": 0.91, "RPBE": 0.98, "range": "0.10 eV, 11% of their mean size (0.06 eV without RPBE)"}, "reaction_energy_eV": {"rev-vdW-DF2": -0.84, "r²SCAN+rVV10": -0.91, "optB88-vdW": -0.87, "RPBE": -0.78, "range": "0.13 eV, 15% of their mean size (0.07 eV without RPBE)", "signs": "agree"}, "rates": {"about": "By transition-state theory, at kT/h over the highest in free energy of the top and the two sides, with no tunnelling, diffusion or count of equivalent paths. Where two fragments meet, a constant is per site, and is to be multiplied by both coverages. The adsorbate's atoms vibrate harmonically on a rigid slab, with imaginary modes and those under 50 cm⁻¹ raised to that, which understates the entropy of what is loosely bound.", "°C": [200, 300, 400], "forward": {"rev-vdW-DF2_zero_point_change_to_the_top_eV": -0.18, "rev-vdW-DF2_prefactor_over_the_top_at_300_°C_per_s": "6.3e+12", "log10_rate_constant_per_s": {"rev-vdW-DF2": [5.3, 6.7, 7.6], "r²SCAN+rVV10": [4.7, 6.2, 7.2], "optB88-vdW": [5.0, 6.4, 7.4], "RPBE": [4.3, 5.8, 6.9], "range": [1.0, 0.9, 0.7], "range_without_RPBE": [0.6, 0.5, 0.4]}}, "backward": {"rev-vdW-DF2_zero_point_change_to_the_top_eV": -0.06, "rev-vdW-DF2_prefactor_over_the_top_at_300_°C_per_s": "6.5e+12", "log10_rate_constant_per_s": {"rev-vdW-DF2": [-4.9, -1.7, 0.5], "r²SCAN+rVV10": [-6.3, -2.9, -0.5], "optB88-vdW": [-5.5, -2.3, 0.0], "RPBE": [-5.3, -2.1, 0.2], "range": [1.4, 1.2, 1.0], "range_without_RPBE": [1.4, 1.2, 1.0]}}}, "in_rev-vdW-DF2": {"apart": {"COH*": "C to 4 Mo", "CO*": "C to 2 Mo; O to 1 Mo", "H*": "H to 3 Mo"}, "along_the_path": {"before": {"eV_against_the_top_on_the_structures_mesh": -0.88, "parting_O2–H3_Å": 0.98, "bonded": "C to 4 Mo"}, "top": {"eV_against_the_top_on_the_structures_mesh": 0.0, "parting_O2–H3_Å": 1.25, "bonded": "C to 3 Mo; O to 1 Mo; H to 1 Mo"}, "after": {"eV_against_the_top_on_the_structures_mesh": -1.68, "parting_O2–H3_Å": 2.98, "bonded": "C to 3 Mo; O to 2 Mo; H to 3 Mo"}}, "at_the_top": {"bonds_to_the_slab_Å": {"C1–Mo(s)": [2.0, 2.2, 2.4], "O2–Mo(s)": [2.45], "H3–Mo(s)": [2.06]}, "own_bonds_Å": {"C1–O2": 1.31, "O2–H3": 1.25}, "bader_charge_e": -0.97, "bader_charges_e": {"C1": -0.13, "O2": -1.01, "H3": 0.17}, "work_function_eV": {"clean": 4.84, "with_it": 4.97}, "d_band_centre_of_the_bonded_atoms_when_clean_eV": -0.21, "largest_move_of_a_slab_atom_Å": 0.09, "wavenumbers_cm-1": "1482i 103 182 249 352 419 599 1212 1354", "structure_Å": "C1 0.00 0.00 1.39; O2 -0.69 -0.65 2.30; H3 -1.74 -1.03 1.73; Mo(s) -1.63 1.10 0.02; Mo(s) -0.71 -1.58 0.03; Mo(s) 1.11 1.02 0.08"}}, "run_times": ["a search for a fragment's poses with the learned potential PET-MAD (67 atoms): 81 s on 16 vCPUs (AMD EPYC).", "a search for a step's saddles with the learned potential PET-MAD (67 atoms): 324 s on 16 vCPUs (AMD EPYC).", "rev-vdW-DF2 search for a saddle and its ends in our DFT code, with the learned potential PET-MAD choosing the steps (67 atoms): 527 s on 16 vCPUs (AMD EPYC).", "rev-vdW-DF2 relaxation of a slab in our DFT code (64 atoms): 29 s on 16 vCPUs (AMD EPYC).", "rev-vdW-DF2 single point on a slab in our DFT code, with a search for lower electronic states, 3 runs (64 to 67 atoms): 19 to 242 s each on 16 vCPUs (AMD EPYC).", "r²SCAN+rVV10 single point on a slab in our DFT code, with a search for lower electronic states, 2 runs (64 to 67 atoms): 123 to 124 s each on 16 vCPUs (AMD EPYC).", "optB88-vdW single point on a slab in our DFT code, with a search for lower electronic states, 2 runs (64 to 67 atoms): 37 to 43 s each on 16 vCPUs (AMD EPYC).", "RPBE single point on a slab in our DFT code, with a search for lower electronic states, 2 runs (64 to 67 atoms): 32 to 33 s each on 16 vCPUs (AMD EPYC).", "searches for saddles and their ends with a learned potential, and not DFT (67 atoms): 18 s on one shared H100.", "rev-vdW-DF2 force constants of an adsorbate by finite differences in our DFT code (67 atoms): 209 s on 16 vCPUs (AMD EPYC)."]}